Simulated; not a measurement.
{"property": "capture of carriers at a defect's level", "host": "β-Ga₂O₃", "formula": "Ga2O3", "space_group": "C2/m", "defect": "Zn on a site of Ga next to a vacancy of O", "symbol": "Zn_Ga–v_O", "level": "(+1/0)", "lies_on": "site 1 of Ga's 2 kinds (4 O at a mean 1.84 Å in the crystal) and site 1 of O's 3 kinds (3 Ga at a mean 1.91 Å in the crystal)", "method": "Every value is calculated by DFT, and not measured, in our plane-wave PAW DFT code. Each is under its method's name: the screened hybrid HSE06; DD-r²SCAN, which is r²SCAN with a share of 1/ε∞ = 0.265 of unscreened exact exchange; the middle-range hybrid HISS; or plain r²SCAN, whose gap is too narrow. The cell has 170 sites, on r²SCAN's lattice, with one mean-value k-point and smooth cutoffs centred on 510 eV (HSE06 and HISS) and 540 eV (DD-r²SCAN and r²SCAN). Each charge's start came from a search of many sites, shapes and spins in r²SCAN and HSE06, on an earlier build. HSE06 relaxed those starts. To find two states that a downhill path joins, one charge's structure is then given the other charge and relaxed. Each method relaxed both states at those spins, and followed each along the line through the minima, with closed shells kept unpolarised. Lower electronic states were searched for at both minima's structures, and not at the other points. The points take a looser SCF tolerance than the default, which moved a test's energy by under 0.2 meV. Where the carrier leaves its orbital on the defect, the difference of the two curves is extended as a straight line. Levels have Kumagai and Oba's correction (Phys. Rev. B 89, 195205), and count from that method's own band edges. The ions beyond the cell are added, as a second vibration that a point charge displaces, to the relaxation energies, Huang–Rhys factors, light, barriers and cross-sections. Cross-sections follow Alkauskas, Yan and Van de Walle (Phys. Rev. B 90, 075202), on each method's anharmonic curves. All take HSE06's electron–phonon coupling with the bands within 26 meV of the edge, uncorrected for the cell's charge, and a point charge's Sommerfeld factor at HSE06's harmonic mean mass. That analysis is by our own code. There is no spin–orbit coupling, dispersion term, vibrational entropy or narrowing of the gap by vibrations.", "lab_check": {"result": "This kind missed most of the marks that were set before it was compared with measurements. Only its levels passed. The figures are HSE06's, mostly for Si, Ge and GaN, and no gate oxide or silicon nitride was checked.", "levels": "Passed in HSE06 and DD-r²SCAN, and missed in the other two. 55 of 57 were found, and missed by 0.13 eV on average (10% of the gap), and by up to 0.67. DD-r²SCAN's missed by 0.13, HISS's by 0.18 and r²SCAN's by 0.28. Differences within a host missed by 0.14 eV, which is 90% of their mean size, though those over 0.2 eV had the right sign in 93% of pairs. The only three in oxides (Ga₂O₃ and ZnO) were all about 0.4 eV too shallow (34 to 71% of their depth). HSE06's gaps of GaN and AlN are 8% too narrow, and the other hybrids' 5 to 16% too wide. Oxides' gaps may be further off.", "relaxation_energies": "Missed. 20 were too large by 0.17 eV on average (53% of the measured mean), as an offset and not a factor, and the other hybrids' were larger still. In GaN about 0.07 eV of that comes from how the measured ones are defined. Changes within a host were good to 28%, and those over 0.1 eV had the right sign in 96% of pairs. Ten phonon energies were 37% too low, largely as they leave out the ions beyond the cell.", "light": "Missed. All 16 energies were too low, by 0.45 eV on average (17%; DD-r²SCAN's missed by 12% and HISS's by 11%) and by up to 1.3 in ZnO, though changes over 0.2 eV within a host all had the right sign. Ten widths in GaN were within 11% on average, but their order was unreliable.", "cross_sections": "Missed badly. 30 of 44 got a value. The 16 that release under three times their relaxation energy were off by a median factor of 10, and by up to 10⁵. The other 14 were off by a median factor of about 6,000, and by up to 10¹⁰ or more, nearly all too low, as were all 7 at attractive centres.", "barriers": "Missed. The cross-sections' own had a value for only 11, which missed by 0.02 eV on average, or as much as their size. Of the 16 classical barriers on the curves, 8 were under 0.1 eV, and the rest were 0.12 to 2.3 eV. So a high barrier or a small cross-section here doesn't show that the real capture is slow."}, "known_error": "A random sample, of 69 levels of 25 defects, was repeated in HSE06 in a cell about twice as large, at one k-point. In gaps over 2 eV the levels moved by 0.3% of the gap on average, the relaxation energies by 1.5% of their mean and the barriers by 5% of theirs. In narrower gaps those were 1.3%, 7% and 27%, the last mostly in a few cases. Cross-sections typically moved under twofold, but at worst by over 10⁵ (in Ge). By the later, fuller set of those repeats, about one in nine distances between the minima, and one in seven Huang–Rhys factors, moved by 10% or more. Searching 26 crossings in all coordinates changed their barriers by about 20% of their mean, and lowered 5 by over 0.1 eV. In a small cell, VASP's HSE06 repeated 172 sums of the two relaxation energies to 0.3% of their mean in the wider gaps, and to 0.5% in the narrower. In one more it ended in another electronic state, and was 55% higher. A barrier that rests on an extended curve is rough. Searching 61 defects again, with three times the random moves, found a lower state at 7 of their 183 stable charges (4%).", "definitions": "Q is the mass-weighted distance along the straight line from the higher charge's minimum (x = 0) to the lower's (x = 1). A charge's relaxation energy is its energy at the other's structure above its own minimum. Its phonon energy is from the cell's curvature along Q about that minimum, and its Huang–Rhys factor counts the phonons in its relaxation. A barrier on the curves is the least classical energy at which the two states meet, with the carrier at its band's edge. Tunnelling or a crossing off the line can make a real activation energy far lower, and a repulsive centre's field adds to it. Marcus's is (released − λ)²/4λ, for the mean relaxation energy λ, where the two are within twofold. A capture is inverted if it releases more than the final charge's relaxation energy. Light's energies are vertical ones, between the level and that band's edge. They're given where they lie in the gap and both charges keep the carrier on the defect, and don't show that it glows. A width is at half height, for a Gaussian. It takes one vibration along the line for all those in the cell, and so is narrower than they would give wherever soft and stiff ones both take part. A cross-section is for direct capture by many phonons alone, into one final structure, and is the coefficient over √(3kT/m), with the density-of-states mass. It leaves out capture through excited or hydrogen-like states, other vibrations, Auger capture and light, so a real one can be far larger. The carrier is taken to be in its band, though many oxides trap holes by themselves. A host's atom between the sites, with an empty site beside it, has sometimes just swung aside by about 1 Å, with its bonds whole. A small v is a vacancy.", "notes_with_values_in_HSE06_unless_they_name_another_method": ["In this host HSE06 traps a hole with no defect, about 0.24 eV from its band's edge. So a defect binds one only by as much as its level is deeper than that.", "Some of these results are doubtful; see the notes after them."], "band_gap_eV": {"HSE06": 4.21, "DD-r²SCAN": 5.54, "HISS": 5.39, "r²SCAN": 3.02}, "level_above_valence_band_eV": {"HSE06": 3.84, "DD-r²SCAN": 4.61, "HISS": 4.67, "r²SCAN": 2.86}, "distance_between_the_minima_u½Å": {"HSE06": 5.64, "DD-r²SCAN": 5.6, "HISS": 5.44, "r²SCAN": 5.69}, "longest_move_of_an_atom_Å": {"HSE06": 0.61, "DD-r²SCAN": 0.6, "HISS": 0.58, "r²SCAN": 0.62}, "part_of_each_relaxation_energy_from_ions_beyond_the_cell_eV": 0.3, "states": [{"charge": 1, "net_spin_μB": 0, "structure_in_HSE06": "One Zn lies 0.59 Å from a 4-fold site of Ga, with 3 O at 1.84 to 1.86 Å. A 3-fold site of O is empty, 2.42 Å from the Zn.", "relaxation_energy_eV": {"HSE06": 1.45, "DD-r²SCAN": 1.53, "HISS": 1.58, "r²SCAN": 1.35}, "phonon_energy_meV": {"HSE06": 17, "DD-r²SCAN": 18, "HISS": 19, "r²SCAN": 17}, "Huang_Rhys_factor": {"HSE06": 71.0, "DD-r²SCAN": 73.0, "HISS": 72.0, "r²SCAN": 67.0}}, {"charge": 0, "net_spin_μB": 1, "structure_in_HSE06": "One Zn lies on a 4-fold site of Ga, with 3 O at 1.90 to 1.96 Å. A 3-fold site of O is empty, 1.82 Å from the Zn.", "relaxation_is_a_rough_one_from_an_extended_curve_in": "HSE06, DD-r²SCAN, HISS and r²SCAN", "relaxation_energy_eV": {"HSE06": 1.15, "DD-r²SCAN": 1.18, "HISS": 1.28, "r²SCAN": 1.01}, "phonon_energy_meV": {"HSE06": 18, "DD-r²SCAN": 19, "HISS": 20, "r²SCAN": 17}, "Huang_Rhys_factor": {"HSE06": 51.0, "DD-r²SCAN": 50.0, "HISS": 54.0, "r²SCAN": 46.0}}], "electron_capture": {"reaction": "Zn_Ga–v_O(+1) + e⁻ → Zn_Ga–v_O(0)", "centre": "attractive", "energy_released_eV": {"HSE06": 0.37, "DD-r²SCAN": 0.93, "HISS": 0.72, "r²SCAN": 0.16}, "barrier_rests_on_an_extended_curve_in": "HSE06, DD-r²SCAN, HISS and r²SCAN", "barrier_on_the_curves_eV": {"DD-r²SCAN": 0.02, "HISS": 0.07}, "Marcus's_barrier_eV": {"HSE06": 0.17, "DD-r²SCAN": 0.03, "HISS": 0.09, "r²SCAN": 0.22}, "absorbed_light_that_frees_the_carrier_eV": {"HSE06": 1.82, "DD-r²SCAN": 2.46, "HISS": 2.3, "r²SCAN": 1.51}, "doubts_on_the_cross_section": "A value over 1.6e-13 cm² passes what s-wave scattering allows at 300 K, so it only shows that the capture is very fast.", "direct_multiphonon_cross_section_at_300_K_cm²": {"HSE06": 2.4e-14, "DD-r²SCAN": 4.3e-12, "HISS": 4.9e-13, "r²SCAN": 3e-15}, "its_range_among_the_hybrids_in_decades": 2.3, "in_HSE06": {"coupling_eV_per_u½Å": 0.16, "coupling_taken_at": "Zn_Ga–v_O(0)", "Sommerfeld_factor_at_300_K": 7.7, "coefficient_at_300_K_cm³_per_s": 5.4e-07, "cross_section_cm²": {"150 K": 1.9e-15, "450 K": 6.3e-14}, "its_activation_energy_near_300_K_eV": 0.07}}, "hole_capture": {"reaction": "Zn_Ga–v_O(0) + h⁺ → Zn_Ga–v_O(+1)", "centre": "neutral", "energy_released_eV": {"HSE06": 3.84, "DD-r²SCAN": 4.61, "HISS": 4.67, "r²SCAN": 2.86}, "Marcus's_barrier_eV": {"HSE06": 1.24, "DD-r²SCAN": 1.95, "HISS": 1.84, "r²SCAN": 0.6}, "emitted_light_eV": {"HSE06": 2.39, "DD-r²SCAN": 3.08, "HISS": 3.09, "r²SCAN": 1.52}, "its_width_at_0_K_eV": {"HSE06": 0.5, "DD-r²SCAN": 0.52, "HISS": 0.53, "r²SCAN": 0.49}, "direct_multiphonon_cross_section_at_300_K_cm²": {"HSE06": "under 1e-24", "DD-r²SCAN": "under 1e-24", "HISS": "under 1e-24", "r²SCAN": 4.5e-21}, "in_HSE06": {"coupling_eV_per_u½Å": 0.0096, "coupling_taken_at": "Zn_Ga–v_O(0)", "Sommerfeld_factor_at_300_K": 1.0}}, "agreement_between_methods": {"the_level_lies": {"in the gap's upper half": "HSE06, DD-r²SCAN, HISS and r²SCAN"}, "the_lower_barrier_on_the_curves_is": {"the electron's": "HSE06, DD-r²SCAN, HISS and r²SCAN"}, "the_electron's_capture_is": {"not inverted": "HSE06, DD-r²SCAN, HISS and r²SCAN"}, "the_hole's_capture_is": {"inverted": "HSE06, DD-r²SCAN, HISS and r²SCAN"}, "range_of_λ_among_the_hybrids_as_percent_of_its_mean": 9}, "atoms_in_HSE06": {"orbital_that_takes_the_carrier": "By Löwdin's projections at x = 0.5 and one k-point, which can make like atoms differ, it has 16% on Ga2 (mostly p), 16% on Ga1 (mostly p) and 10% on Zn1 (mostly s), and 12% on the half of the atoms that is furthest from the defect.", "bonds_and_near_distances_that_change_most_Å_from_+1_to_0": ["Ga2–Zn1 4.087 → 3.408", "Ga1–Zn1 4.084 → 3.412", "Ga1–Ga2 3.433 → 3.231", "O3–Zn1 1.859 → 1.955", "O5–Ga3 2.245 → 2.150", "Ga1–O6 1.890 → 1.974", "Ga2–O7 1.890 → 1.972", "O1–Zn1 1.841 → 1.900", "O2–Zn1 1.842 → 1.900"], "shortest_distances_between_a_vacancy's_neighbours_Å": ["Ga–Ga 3.43 → 3.23 (3.04 in the perfect crystal)", "Ga–Zn 4.09 → 3.41 (3.30 in the perfect crystal)", "Ga–Zn 4.08 → 3.41 (3.30 in the perfect crystal)"], "columns": "atom | place at x = 0, in Å from the defect's middle | move to x = 1, in Å | moments at x = 0 and 1, in μB | Bader charges likewise", "nearest_atoms": ["Zn1 | 0.33 0.00 1.17 | -0.21 0.01 -0.57 | 0.00 0.22 | 1.31 1.08", "O1 | 1.20 -1.59 0.81 | -0.03 0.03 0.06 | 0.00 0.03 | -1.32 -1.32", "O2 | 1.20 1.59 0.82 | -0.02 -0.03 0.05 | 0.00 0.03 | -1.32 -1.32", "O3 | -1.30 0.01 2.05 | 0.04 0.00 -0.08 | 0.00 0.01 | -1.32 -1.33", "Ga1 | 0.10 -1.71 -2.54 | -0.04 0.10 0.12 | 0.00 0.16 | 2.00 1.84", "Ga2 | 0.09 1.72 -2.53 | -0.03 -0.10 0.13 | 0.00 0.16 | 2.00 1.83", "O4 | 0.22 0.00 -3.61 | -0.02 0.00 -0.06 | 0.00 0.05 | -1.34 -1.35", "O5 | -1.80 1.46 -2.93 | -0.04 0.03 -0.03 | 0.00 0.03 | -1.34 -1.35", "O6 | 0.20 -3.10 -3.82 | -0.01 0.05 0.06 | 0.00 0.00 | -1.35 -1.35", "O7 | 0.19 3.10 -3.82 | 0.00 -0.05 0.07 | 0.00 0.00 | -1.35 -1.35", "Ga3 | -1.72 3.09 -4.48 | 0.01 -0.03 0.04 | 0.00 0.00 | 2.04 2.04"]}, "curves_in_HSE06": {"columns": "x | Q in u½Å | the cell's energy in eV above its own minimum, of Zn_Ga–v_O(+1) | of Zn_Ga–v_O(0). Brackets mark a point that the curve leaves out, as one charge's electrons are changing their state there or before it, and a dash one that wasn't obtained.", "points": ["-1.34 | -7.54 | 2.647 | (3.321)", "-1.03 | -5.79 | 1.435 | (2.119)", "-0.71 | -3.98 | 0.628 | (1.311)", "-0.36 | -2.02 | 0.151 | (0.808)", "0.00 | 0.00 | 0.000 | (0.546)", "0.17 | 0.94 | 0.031 | (0.450)", "0.33 | 1.88 | 0.123 | (0.342)", "0.50 | 2.82 | 0.276 | 0.224", "0.67 | 3.76 | 0.495 | 0.113", "0.83 | 4.70 | 0.784 | 0.032", "1.00 | 5.64 | 1.152 | 0.000", "1.36 | 7.67 | 2.232 | 0.186", "1.63 | 9.22 | 3.316 | 0.622", "1.93 | 10.88 | 4.699 | 1.406", "2.24 | 12.65 | (6.336) | 2.596"]}, "host_crystal": {"primitive_cell_Å": ["0.0000 3.0398 0.0000", "-1.3888 0.0000 5.6410", "6.1283 -1.5199 0.0022"], "supercell_matrix": [[-2, -2, -1], [-4, 1, 0], [1, -1, -2]], "nearest_image_Å": 12.6, "means_over_directions_in_r²SCAN": {"optical_permittivity": 3.78, "static_permittivity": 11.0, "mean_longitudinal_optical_phonon_meV": 80}, "masses_of_one_band_and_valley_in_HSE06": {"electron": {"density_of_states": 0.27, "harmonic_mean": 0.27}, "hole": {"density_of_states": 3.7, "harmonic_mean": 3.6}}}, "notes_on_the_results": {"notes_with_values_in_HSE06_unless_they_name_another_method": ["This Zn_Ga–v_O(0) lies 0.09 eV above the lowest that was found at that charge, which lies on site 1 of O's 3 kinds (3 Ga at a mean 1.91 Å in the crystal) and site 2 of Ga's 2 kinds (6 O at a mean 2.00 Å in the crystal). The level between the two charges' lowest states, which needs a change of site, is at 3.75 eV from the valence band's edge.", "Zn_Ga–v_O(0) is never the lowest charge (a negative U), by at least 0.59 eV: +1 and -1 are equal at 3.16 eV from the valence band's edge, though their lowest states and its own aren't all on one kind of site.", "In HSE06, DD-r²SCAN and r²SCAN an atom moves by over 0.6 Å, so one straight vibration describes the change only roughly."]}, "run_times": ["HSE06 relaxation and search for lower electronic states in our DFT code, 4 runs (169 atoms): 20 to 33 s each on one H100.", "HSE06 in our DFT code: both charges' relaxations, the points of both curves, and the searches for lower electronic states (169 atoms): 228 s on one H100.", "HSE06 relaxation of the perfect supercell, and band edges in the primitive cell, in our DFT code (170 atoms): 19 s on one H200.", "HSE06 electron–phonon couplings with the band edges in our DFT code (169 atoms): 110 s on one H100.", "DD-r²SCAN in our DFT code: both charges' relaxations, the points of both curves, and the searches for lower electronic states (169 atoms): 248 s on one H100.", "DD-r²SCAN relaxation of the perfect supercell, and band edges in the primitive cell, in our DFT code (170 atoms): 17 s on one H200.", "HISS in our DFT code: both charges' relaxations, the points of both curves, and the searches for lower electronic states (169 atoms): 335 s on one H100.", "HISS relaxation of the perfect supercell, and band edges in the primitive cell, in our DFT code (170 atoms): 51 s on one H200.", "r²SCAN in our DFT code: both charges' relaxations, the points of both curves, and the searches for lower electronic states (169 atoms): 846 s on 32 vCPUs (Intel Xeon 6975P-C).", "r²SCAN relaxation of the perfect supercell, and band edges in the primitive cell, in our DFT code (170 atoms): 20 s on 32 vCPUs (AMD EPYC)."]}